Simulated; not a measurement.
{"formula": "Sn5GeSb4", "space_group": "I4/mmm", "property": "band gap", "method": {"name": "HSE06, without phonons or spin–orbit coupling, but for the values that name the coupling", "program": "dft", "known_error": "In our tests HSE06 closed several narrow gaps, of up to 0.3 eV, and an optical one of 0.75 eV. A zero can also be false where the real crystal has a lower symmetry."}, "structure": {"cell": {"a": 4.27, "c": 30.15}, "sites": [["Sn", "2a", 0, 0, 0], ["Sn", "4e", 0, 0, 0.2012], ["Sn", "4e", 0, 0, 0.4054], ["Ge", "2b", 0, 0, 0.5], ["Sb", "4e", 0, 0, 0.1005], ["Sb", "4e", 0, 0, 0.3021]], "relaxed_in": "r²SCAN+rVV10", "starting_structure": "a calculated one from the Alexandria database"}, "values": {"band_gap_eV": 0.0, "band_gap_with_spin_orbit_eV": 0.0}, "ground_state": {"method": "r²SCAN+rVV10", "program": "dft", "energy_above_hull_meV_per_atom": 70, "band_gap_eV": 0.0, "band_gap_with_spin_orbit_eV": 0.0, "magnetic_order": "none"}, "notes_on_the_results": {"notes": ["When HSE06 is made self-consistent with spin–orbit coupling, there is still no gap."]}, "run_times": {"this_property": ["HSE06 single point with band energies (10 atoms, 81 k-points, bands at 8 k-points): 42 s on 16 vCPUs (AMD EPYC).", "r²SCAN+SOC single point with band energies (10 atoms, 128 k-points, with a search for the band edges over many further k-points): 35 s on 16 vCPUs (AMD EPYC).", "HSE06+SOC single point with band energies (10 atoms, 81 k-points, bands at 3 k-points): 3.8 min on 32 vCPUs (AMD EPYC).", "r²SCAN single point, 2 runs (10 atoms): 10 s (49 k-points) and 19 s (324 k-points) on 4 vCPUs (AMD EPYC).", "r²SCAN single point with band energies (10 atoms, 243 k-points, bands at 91 k-points): 10 s on 16 vCPUs (AMD EPYC).", "Together these used 2.4 vCPU-hours."]}}